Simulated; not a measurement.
{"formula": "Sc5Mg4Zn2", "space_group": "Pbam", "property": "relaxed structure and formation energy", "method": {"name": "r²SCAN", "program": "dft", "known_error": "On alloys and other crystals with few anions or none in our tests, it missed measured formation enthalpies by 0.05 eV per atom and volumes by 1.5% on average. Its competing phases and elements may have used any of our builds. Put on one zero, their energies agreed within 0.13 meV per atom in nine of ten, but about one magnetic run in fifty ended in another state."}, "notes": ["A learned potential took the relaxation's first steps, and DFT finished it. No distortion of lower symmetry was looked for, except any that an order of spins or orbitals brings, so the crystal may be unstable against one.", "The hull is built from a list of measured and predicted phases of these elements, in the same method. Most of those were relaxed by a learned potential and then loosely by DFT, which in a few left the potential's cell as it was.", "In our tests the cohesive energies of 22 transition metals missed by 0.4 eV per atom on average, and a compound carries its elements' errors in proportion.", "The states at the Fermi level are averaged over about 0.1 eV.", "A label such as Sc1 counts that element's sites, in the structure's order.", "The formation energy is relative to hcp Sc (ferromagnetic in r²SCAN, unlike the real metal; the moments lower that metal by about 40 meV per Sc atom), hcp Mg and hcp Zn.", "Our list of phases has no other structure of this formula, so none was compared."], "caution": "Some of these results are doubtful; see the notes after them.", "values": {"formation_energy_eV_per_atom": -0.153, "energy_above_hull_meV_per_atom": 22, "cohesive_energy_eV_per_atom": 2.87, "band_gap_eV": 0.0, "states_at_fermi_level_per_eV_per_atom": 0.87, "unenhanced_sommerfeld_coefficient_mJ_per_K2_per_mol_of_atoms": 2.04, "density_g_per_cm3": 3.16, "volume_Å3_per_atom": 21.65, "magnetic_order": "ferromagnetic", "kind_of_order_is_decided_in_this_method": false, "net_moment_μB_per_formula_unit": 0.86, "dimensions_of_bonding": 3, "is_polar": false, "nearest_neighbours_Å": {"Sc–Zn": 2.79, "Mg–Zn": 2.83, "Sc–Mg": 3.09}, "neighbours": {"Sc1": "8 Mg (4 at 3.11 and 4 at 3.21 Å) and 4 Sc (2 at 3.27 and 2 at 3.44 Å) [cuboctahedron]", "Sc2": "2 Zn at 2.79 Å (76° apart), 6 Mg (2 at 3.09 and 4 at 3.18 Å) and 4 Sc (1 at 3.27, 1 at 3.41 and 2 at 3.44 Å)", "Sc3": "4 Zn (2 at 2.82 and 2 at 2.86 Å), 6 Mg (2 at 3.18, 2 at 3.24 and 2 at 3.28 Å) and 2 Sc at 3.44 Å", "Mg1": "2 Zn at 2.83 and 3.14 Å, 8 Sc at 3.18 to 3.28 Å and 3 Mg (1 at 3.24 and 2 at 3.44 Å)", "Mg2": "1 Zn at 3.01 Å, 8 Sc (2 at 3.09, 2 at 3.11 and 4 at 3.18 Å) and 3 Mg (1 at 3.24 and 2 at 3.44 Å) [anticuboctahedron]", "Zn": "6 Sc (2 at 2.79, 2 at 2.82 and 2 at 2.86 Å) and 3 Mg (1 at 2.83, 1 at 3.01 and 1 at 3.14 Å)"}, "shortest_distances_of_other_pairs_Å": {"Zn–Zn": 3.44}, "lowest_mixture_of_other_formulas": [{"formula": "ScMg3", "space_group": "P6_3/mmc", "share_of_atoms": 0.485, "formation_energy_eV_per_atom": -0.033, "structure_is_from": "the Materials Project"}, {"formula": "Sc2Zn", "space_group": "Pnma", "share_of_atoms": 0.455, "formation_energy_eV_per_atom": -0.295, "structure_is_from": "OQMD"}, {"formula": "ScZn", "space_group": "Pm-3m", "share_of_atoms": 0.061, "formation_energy_eV_per_atom": -0.407, "structure_is_from": "the Materials Project"}], "energy_above_that_mixture_meV_per_atom": 22}, "structure": {"cell": {"a": 7.815, "b": 17.716, "c": 3.439}, "sites": [["Sc", "2a", 0, 0, 0], ["Sc", "4g", 0.1224, 0.4202, 0], ["Sc", "4g", 0.2497, 0.7164, 0], ["Mg", "4h", 0.0741, 0.8503, 0.5], ["Mg", "4h", 0.2048, 0.5669, 0.5], ["Zn", "4h", 0.0393, 0.3017, 0.5]], "relaxed_in": "r²SCAN", "before_relaxation": {"source": "a calculated one from the Alexandria database", "space_group": "Pbam", "cell": {"a": 7.816, "b": 17.836, "c": 3.432}, "sites": [["Sc", "2a", 0, 0, 0], ["Sc", "4g", 0.1233, 0.4218, 0], ["Sc", "4g", 0.2454, 0.7148, 0], ["Mg", "4h", 0.0729, 0.8503, 0.5], ["Mg", "4h", 0.2046, 0.5666, 0.5], ["Zn", "4h", 0.0453, 0.3016, 0.5]]}}, "notes_on_the_results": {"notes": ["Another state ties with parallel spins, which are shown by convention.", "The magnetic order is undecided, since the lowest states are too close to rank with confidence. DFT often gives a metal weak moments that the real one lacks, so this one's may not be real."]}, "run_times": {"relaxation_and_ground_state": ["The learned potential PET-MAD, first guess at the structure, which DFT may not use (22 atoms): 12 s on 4 vCPUs (AMD EPYC).", "r²SCAN single point, 2 runs (22 atoms): 21 s (60 k-points, light settings) and 33 s (20 k-points, spin-polarised) on 4 vCPUs (AMD EPYC).", "r²SCAN single point, 12 runs (spin-polarised): from 26 s (22 atoms, 80 k-points, light settings) to 4.5 min (88 atoms, 18 k-points, light settings) on 16 vCPUs, summing to 23 min.", "r²SCAN relaxation (22 atoms, 96 k-points, spin-polarised, 5 steps): 89 s on 16 vCPUs (Intel Xeon).", "r²SCAN single point, 2 runs (44 atoms, 30 k-points, spin-polarised, light settings): 3.1 to 3.4 min each on 16 vCPUs (AMD EPYC).", "r²SCAN single point with band energies (22 atoms, 200 k-points, bands at 126 k-points, spin-polarised): 2.3 min on 16 vCPUs (AMD EPYC).", "Together these used 8.9 vCPU-hours."]}}